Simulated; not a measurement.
{"formula": "TiBe12", "space_group": "I4/mmm", "property": "the elastic constants, and the bulk, shear and Young's moduli, in a hybrid", "method": {"name": "small strains in a hybrid, starting from the crystal as relaxed in HSEsol", "program": "dft", "run_in": "HSEsol", "as_run": ["The DFT code strained the relaxed crystal in HSEsol. Its stresses are corrected for a coarse k-mesh by runs of r²SCAN. r²SCAN has next to no gap there, so a second coarse mesh checks that correction."], "in_general": "The crystal is strained slightly along each independent direction, in the hybrid that relaxed it and its own magnetic order. Each cell's atoms are relaxed on a coarse k-mesh, and r²SCAN's change of stress on a fine one corrects for that, except in a magnetic or correlated insulator, or where a strain nearly closes r²SCAN's gap. The moduli are Hill's means at 0 K. The DFT code relaxes the crystal and each strained cell's atoms, and gives the stresses. Our own scripts combine them and fit the constants.", "caveats": ["Those differ slightly, which adds to the error of any difference between the runs, and can by itself fail a check."]}, "structure": {"cell": {"a": 7.291, "c": 4.112}, "sites": [["Ti", "2a", 0, 0, 0], ["Be", "8f", 0.25, 0.25, 0.25], ["Be", "8i", 0.3507, 0, 0], ["Be", "8j", 0.2835, 0.5, 0]], "relaxed_in": "HSEsol", "starting_structure": "a calculated one from the Materials Project"}, "values": {"bulk_modulus_in_GPa": 133, "shear_modulus_in_GPa": 151, "Young's_modulus_in_GPa": 329}, "notes_on_the_results": {"notes": ["The DFT code strained the relaxed crystal in HSEsol. Its stresses are corrected for a coarse k-mesh by runs of r²SCAN. r²SCAN has next to no gap there, so a second coarse mesh checks that correction.", "Elastic constants in GPa (atoms relaxed under strains of about 2%, x along a and y in the plane of a and b): C₁₁ = 383, C₁₂ = −4.1, C₁₃ = 25.2, C₃₃ = 336, C₄₄ = 143, C₆₆ = 126.", "A polycrystal, by Hill's mean: bulk modulus 133 GPa, shear modulus 151 GPa, Young's modulus 329 GPa, Poisson's ratio 0.09.", "With 192 k-points on the coarse mesh in place of 216, the bulk and shear moduli are 133 and 150 GPa, and single strains' stiffnesses move by up to 3%.", "Held at HSEsol's lattice and not its own, and with its atoms relaxed, r²SCAN gives a bulk modulus of 137 GPa and a shear modulus of 151 GPa."], "on_the_method": {"caveats": ["With 192 k-points on the coarse mesh in place of 216, the bulk and shear moduli are 133 and 150 GPa, and single strains' stiffnesses move by up to 3%."]}}, "run_times": {"this_calculation": ["r²SCAN relaxation in a fixed cell for the elastic constants, 5 runs (13 atoms, 14×14×14 k-mesh): from 12 s (3 steps) to 50 s (4 steps) on 16 vCPUs, summing to 2.6 min.", "HSEsol relaxation in a fixed cell for the elastic constants, 4 runs (13 atoms, 6×6×6 k-mesh): from 58 s (3 steps) to 3.4 min (4 steps) on 16 vCPUs, summing to 7.9 min.", "r²SCAN single point for the elastic constants, 8 runs (13 atoms): from 18 s (6×6×6 k-mesh) to 25 s (192 k-points) on 4 vCPUs (Intel Xeon), summing to 3.0 min.", "r²SCAN single point for the elastic constants, 4 runs (13 atoms, 14×14×14 k-mesh): 5 to 18 s each on 16 vCPUs (AMD EPYC), summing to 43 s.", "HSEsol single point for the elastic constants, 4 runs (13 atoms, 192 k-points): 26 to 56 s each on 16 vCPUs, summing to 2.6 min.", "Together these used 3.9 vCPU-hours."]}}